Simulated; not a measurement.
{"formula": "Fe3CoAs8", "space_group": "P2/m", "property": "Bader charges", "method": {"name": "r²SCAN, with Bader's analysis of the density", "program": "our DFT code", "known_error": "In our tests on over 100 crystals, our DFT code's and VASP's mean charges of an element differed by 0.01 e in the median, and by about 0.3 e at most, in perchlorates, where our DFT code's match a calculation with all the electrons."}, "notes": ["Sites are numbered by element in the order of the structure's list, and are given only where an element's atoms differ by 0.05 e or more.", "A Bader charge is not an oxidation state: in a salt it's usually smaller, and in an alloy it also counts how the atoms share the space.", "Our own script averages the atoms' charges, and gives any maximum of the density on a bond between two like atoms of a non-metal or metalloid to those atoms.", "Electrons between the atoms, as in an electride, count as an atom's unless the density has a maximum there.", "The remaining notes are on the crystal's structure and ground state.", "r²SCAN puts the magnetic metals Cr, Fe and Co too low in energy beside many of their compounds, so one that has been made can seem unstable, most of all where that element is among its competing phases.", "r²SCAN can give a metal moments that are too large, or that the real one lacks, and can choose the wrong order."], "caution": "The crystal's structure or ground state is in some doubt; see the notes after the results.", "values": {"mean_charges_e": {"Fe": 0.34, "Co": 0.21, "As": -0.15}, "charges_of_unlike_sites_e": {"As1": -0.16, "As2": -0.16, "As3": -0.17, "As4": -0.12}, "mean_basin_volumes_Å3": {"Fe": 10.7, "Co": 11.0, "As": 17.5}}, "structure": {"cell": {"a": 5.225, "b": 2.943, "c": 11.924, "beta": 90.1}, "sites": [["Fe", "1a", 0, 0, 0], ["Fe", "2n", 0.4988, 0.5, 0.749], ["Co", "1c", 0, 0, 0.5], ["As", "2m", 0.1788, 0, 0.3169], ["As", "2m", 0.1797, 0, 0.819], ["As", "2n", 0.3212, 0.5, 0.0684], ["As", "2n", 0.3211, 0.5, 0.5684]], "relaxed_in": "r²SCAN", "starting_structure": "a guess, made by putting other elements into another crystal's structure, and relaxing or resizing it with learned potentials"}, "ground_state": {"method": "r²SCAN", "program": "our DFT code", "energy_above_hull_meV_per_atom": 6, "magnetic_order": "ferrimagnetic"}, "notes_on_the_results": {"notes": ["The remaining notes are on the crystal's structure and ground state.", "In its magnetic order, a distortion shifts atoms by up to 0.01 Å, which is averaged out in the structure that is given."]}, "run_times": {"this_property": ["Our DFT code, r²SCAN single point with Bader charges (24 atoms, 280 k-points, spin-polarised): 8.8 min on 16 vCPUs (AMD EPYC)."]}}